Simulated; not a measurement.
{"material": "amorphous Al₂₉Hf₂₈La₂₇Y₁₆ oxide", "family": "amorphous high-κ oxides", "design": {"base": "Hf", "second": "La", "second_percent": 27, "third": "Al", "third_percent": 29, "fourth": "Y", "fourth_percent": 16, "nitrogen": 0}, "nominal_atomic_percent": {"Al": 10.98, "Hf": 10.61, "La": 10.23, "O": 62.12, "Y": 6.06}, "method": "One cell of this glass, which learned potentials quenched from the melt and DFT then relaxed. One cell's values scatter about the glass's. Springs kept the hot anions from pairing. So fast a quench leaves more disorder than a real glass has, and the composition may really crystallise or unmix. VASP then calculated the cells in r²SCAN+rVV10 at one k-point, without spin. A cell counts as relaxed if no force is over 0.15 eV/Å. A learned potential proposes how the ions follow a strain or a field, and directions in which it slides are pinned. That can leave one cell's modulus a fifth too high. The moduli are Voigt's averages, an upper bound. Neighbours are counted within 1.32 times the cation's usual distance to its three nearest anions, and their means are over the cations. The mean bond length averages each kind of bond's median. The formation energy is from the elements' crystals and molecules, whose runs had their own cutoff and k-meshes, with no correction. The electrons' responses are plain r²SCAN's. The spectrum is of independent electrons on a finer mesh, with the empty bands raised by HSE06's shift. Tauc's line is fitted where α is 30,000 to 200,000 per cm, and no gap is given where it ends well below the cells' lowest transitions. The index is at 633 nm, from ε∞ in a finite field, with that spectrum's dispersion.", "check_against_measurements": {"summary": "Against measurements on dense films and bulk glasses of oxides and oxynitrides, this method's mean error, and its root-mean-square error in a change, were: density 1% low and 5% (45 cases); Young's modulus 18% low and 21% (29 cases); index 1% high and 3% (34 cases); dielectric constant κ 3% low and 37% (76 cases); Tauc gap 13% low and 23% (31 cases, and 1 with no value). Over amorphous materials of all sorts, they were 1% high and 2% for 50 bond lengths, and 1% high and 13% for 53 coordination numbers. No formation energy or thermal conductivity was compared.", "properties": {"density": {"bar": "met", "least_change_taken_as_resolved": "12%"}, "Young's modulus": {"bar": "missed, with an error in a change of 21% (23% among films), against a bar of 11% and 64% for predicting no change", "least_change_taken_as_resolved": "26%"}, "refractive index": {"bar": "missed, with an error in a change of 4.1% among films, against a bar of 3.5% and 19% for predicting no change", "least_change_taken_as_resolved": "7%"}, "dielectric constant κ": {"bar": "missed, with an error in a change of 37% (45% among films), against a bar of 15% and 90% for predicting no change", "least_change_taken_as_resolved": "57%"}, "Tauc gap": {"bar": "missed, with an error in a change of 23%, against a bar of 9% and 39% for predicting no change", "least_change_taken_as_resolved": "26%"}, "mean bond length": {"bar": "missed, with an error in a change of 2.7% among films, against a bar of 2% and 22% for predicting no change", "least_change_taken_as_resolved": "4%"}, "mean coordination number": {"bar": "missed, with an error in a change of 13% (15% among films), against a bar of 10% and 69% for predicting no change", "least_change_taken_as_resolved": "17%"}}}, "atoms_in_the_cell": {"Al": 11, "Hf": 10, "La": 10, "O": 62, "Y": 7}, "density_g_per_cm3": 6.281, "youngs_modulus_gpa": 120.577, "mean_coordination": 6.026, "mean_bond_length_angstrom": 2.205, "formation_energy_ev_per_atom": -3.639, "static_dielectric_constant": 18.778, "refractive_index": 1.965, "tauc_gap_ev": 5.715, "bulk_modulus_gpa": 108.659, "shear_modulus_gpa": 45.845, "electronic_dielectric_constant": 3.765, "hse06_gap_between_levels_at_gamma_ev": 5.418, "failures": [], "structure_from_the_learned_potential": {"cubic_cell_side_angstrom": 11.049, "positions_angstrom": {"Al": [[6.585, 0.923, 6.806], [9.097, 6.865, 5.549], [0.144, 5.345, 6.639], [2.903, 9.279, 2.754], [9.177, 7.264, 0.544], [2.307, 3.691, 10.799], [2.526, 3.259, 5.784], [7.477, 8.732, 7.117], [7.844, 9.751, 9.95], [0.375, 2.979, 7.947], [10.288, 0.748, 2.945]], "Hf": [[5.485, 3.843, 10.626], [6.069, 7.655, 4.296], [8.577, 9.834, 1.948], [8.363, 10.497, 4.968], [10.687, 7.959, 8.281], [0.087, 1.251, 10.824], [9.744, 11.017, 8.085], [2.296, 6.299, 8.991], [2.629, 1.565, 2.434], [10.665, 4.851, 10.626]], "La": [[3.543, 1.729, 8.447], [2.588, 7.128, 5.393], [1.093, 10.693, 5.42], [5.345, 7.552, 0.504], [7.854, 5.199, 2.452], [5.476, 5.075, 6.849], [4.123, 4.843, 2.958], [4.482, 8.905, 8.144], [0.498, 4.215, 3.24], [6.724, 1.852, 2.535]], "O": [[0.648, 1.59, 3.423], [1.458, 2.469, 9.755], [11.011, 9.635, 7.235], [6.0, 8.962, 5.989], [2.423, 3.389, 1.475], [10.601, 6.329, 4.836], [3.046, 9.642, 6.361], [9.568, 6.408, 7.24], [4.529, 1.533, 1.718], [7.293, 9.455, 3.562], [9.814, 0.681, 6.085], [1.608, 5.306, 10.73], [1.941, 6.063, 3.183], [4.762, 6.206, 4.95], [1.583, 4.728, 5.641], [7.164, 3.284, 0.635], [1.037, 6.88, 7.233], [1.605, 2.124, 6.875], [9.316, 3.86, 3.687], [3.937, 9.512, 1.21], [8.717, 8.905, 8.557], [4.044, 3.354, 6.651], [10.216, 1.87, 8.72], [2.97, 10.94, 3.588], [1.533, 8.804, 4.208], [8.725, 8.583, 5.805], [7.736, 10.605, 7.065], [9.155, 4.298, 9.466], [8.803, 8.997, 0.131], [4.258, 8.617, 3.81], [6.191, 3.843, 3.457], [0.739, 4.705, 8.399], [3.533, 10.631, 9.574], [6.655, 7.304, 7.816], [5.583, 1.891, 9.891], [3.701, 6.445, 7.54], [10.372, 3.707, 6.585], [0.064, 10.614, 9.702], [1.522, 8.766, 1.676], [6.145, 9.378, 9.925], [6.455, 4.548, 9.08], [9.151, 7.869, 2.252], [9.974, 6.847, 9.993], [1.227, 7.96, 9.458], [6.631, 0.743, 5.028], [6.047, 6.759, 2.559], [2.889, 2.862, 4.083], [3.654, 3.893, 9.691], [7.583, 6.314, 4.875], [10.046, 10.119, 3.639], [8.73, 1.153, 3.674], [10.644, 3.112, 0.562], [9.894, 0.361, 1.29], [8.313, 0.34, 9.566], [3.642, 7.527, 9.974], [7.6, 6.516, 0.164], [10.205, 5.819, 1.313], [4.778, 5.224, 0.794], [7.399, 2.408, 7.218], [4.997, 0.378, 7.156], [1.682, 0.64, 0.827], [7.02, 10.826, 1.17]], "Y": [[8.9, 2.698, 5.475], [0.237, 7.597, 2.943], [5.09, 0.031, 0.097], [8.032, 6.125, 9.058], [2.023, 9.535, 10.785], [4.624, 10.485, 5.083], [7.942, 2.533, 9.438]]}}, "structure_relaxed_by_dft": {"cubic_cell_side_angstrom": 11.036, "positions_angstrom": {"Al": [[6.579, 0.938, 6.799], [9.087, 6.854, 5.547], [0.134, 5.342, 6.634], [2.889, 9.271, 2.769], [9.185, 7.248, 0.546], [2.298, 3.684, 10.78], [2.532, 3.255, 5.778], [7.475, 8.727, 7.114], [7.84, 9.747, 9.96], [0.373, 2.967, 7.934], [10.273, 0.742, 2.936]], "Hf": [[5.473, 3.837, 10.612], [6.067, 7.657, 4.296], [8.581, 9.809, 1.948], [8.345, 10.476, 4.962], [10.674, 7.958, 8.277], [0.078, 1.235, 10.806], [9.728, 11.006, 8.067], [2.289, 6.292, 8.984], [2.616, 1.562, 2.424], [10.652, 4.835, 10.582]], "La": [[3.543, 1.724, 8.433], [2.584, 7.112, 5.393], [1.086, 10.682, 5.412], [5.32, 7.549, 0.509], [7.842, 5.206, 2.443], [5.494, 5.074, 6.837], [4.118, 4.825, 2.965], [4.467, 8.913, 8.139], [0.5, 4.195, 3.242], [6.732, 1.857, 2.528]], "O": [[0.642, 1.59, 3.41], [1.454, 2.462, 9.734], [11.0, 9.631, 7.225], [6.01, 8.971, 5.979], [2.408, 3.383, 1.468], [10.6, 6.314, 4.843], [3.043, 9.649, 6.356], [9.56, 6.395, 7.234], [4.531, 1.536, 1.73], [7.287, 9.417, 3.556], [9.794, 0.684, 6.074], [1.608, 5.301, 10.714], [1.955, 6.061, 3.188], [4.749, 6.201, 4.942], [1.598, 4.733, 5.662], [7.161, 3.285, 0.628], [1.034, 6.864, 7.24], [1.604, 2.114, 6.853], [9.309, 3.843, 3.667], [3.931, 9.504, 1.229], [8.698, 8.892, 8.554], [4.062, 3.328, 6.623], [10.206, 1.864, 8.71], [2.967, 10.938, 3.588], [1.551, 8.796, 4.183], [8.722, 8.57, 5.807], [7.73, 10.6, 7.061], [9.132, 4.304, 9.433], [8.81, 8.973, 0.132], [4.265, 8.619, 3.814], [6.197, 3.836, 3.463], [0.713, 4.695, 8.408], [3.527, 10.635, 9.57], [6.646, 7.283, 7.776], [5.57, 1.89, 9.881], [3.704, 6.448, 7.547], [10.368, 3.697, 6.563], [0.047, 10.582, 9.694], [1.512, 8.761, 1.673], [6.14, 9.364, 9.917], [6.435, 4.562, 9.068], [9.144, 7.839, 2.261], [9.974, 6.835, 9.985], [1.223, 7.956, 9.449], [6.628, 0.745, 5.023], [6.038, 6.765, 2.558], [2.852, 2.882, 4.068], [3.646, 3.889, 9.673], [7.567, 6.298, 4.884], [10.041, 10.103, 3.635], [8.714, 1.13, 3.661], [10.615, 3.098, 0.541], [9.891, 0.354, 1.282], [8.307, 0.344, 9.561], [3.627, 7.536, 9.97], [7.59, 6.522, 0.169], [10.192, 5.797, 1.305], [4.772, 5.217, 0.798], [7.38, 2.434, 7.206], [5.0, 0.371, 7.16], [1.687, 0.644, 0.82], [7.026, 10.797, 1.158]], "Y": [[8.881, 2.696, 5.459], [0.247, 7.574, 2.931], [5.083, 0.03, 0.104], [8.015, 6.137, 9.054], [2.02, 9.519, 10.772], [4.623, 10.489, 5.076], [7.929, 2.534, 9.436]]}}, "run_times": ["melt and quench on the learned potential PET-MAD-S 1.6 (with VASP's single points, to correct its pressure), 6 runs (98 to 103 atoms): 7,293 to 8,523 s each on 4 vCPUs (AMD EPYC).", "r²SCAN+rVV10 relaxation in VASP, 6 runs (98 to 103 atoms): 400 to 945 s each on 16 vCPUs (AMD EPYC, Intel Xeon).", "r²SCAN response to a field in VASP, 4 runs (100 to 103 atoms): 1,163 to 4,475 s each on 16 vCPUs (AMD EPYC, Intel Xeon).", "r²SCAN+rVV10 force constants in VASP, 4 runs (100 to 103 atoms): 580 to 1,592 s each on 16 vCPUs (AMD EPYC).", "r²SCAN+rVV10 elastic constants in VASP, 6 runs (98 to 103 atoms): 1,276 to 3,318 s each on 16 vCPUs (AMD EPYC, Intel Xeon).", "HSE06 levels in VASP, 4 runs (100 to 103 atoms): 330 to 395 s each on 16 vCPUs (AMD EPYC, Intel Xeon).", "r²SCAN optical spectrum in VASP, 4 runs (100 to 103 atoms): 785 to 1,148 s each on 16 vCPUs (AMD EPYC, Intel Xeon)."]}